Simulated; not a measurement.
{"material": "amorphous Hf₀.₇Y₀.₃O₁.₁₃N₀.₄₈ on monolayer WSe₂", "family": "amorphous insulators on monolayer channels", "design": {"channel": "WSe2", "host": "Hf", "guest": "Y", "share": 0.3, "nitrogen": 0.3}, "what": "one cell of amorphous Hf₀.₇Y₀.₃O₁.₁₃N₀.₄₈", "formula": "Hf28Y12N20O44", "method": "Quenched from the melt with the learned potential PET-MAD, which also gave the vibrations, and relaxed with its cell in r²SCAN (our DFT code). The gap with vibrations is from one snapshot, so its difference from the gap at rest is noisy. A gap is at Γ. It passes over one filled level for every 20 anions, and up to as many empty ones that are spread over fewer than ten atoms. The optical permittivity is from r²SCAN in VASP.", "check_against_measurements": {"summary": "This method failed its check, against 20 barriers for holes by photoemission on MoS₂ and WS₂ of one or more layers. A change of insulator was 1.31 eV off (root mean square), where 0.5 was allowed and predicting no change gives 1.28. The values were 1.0 eV off, and the worst, one each of TiO₂ and ZnO, 2.5 eV. Three changes of channel on silica were 0.95 eV off, against 0.57. Six conduction edges by internal photoemission were from 0.4 eV too low to 1.4 eV too high. These figures are from before hydrogen was tethered to the anions in the melt. The channel's gap, which the barrier for electrons subtracts, is unchecked, as are the density, the permittivity and the bonds.", "properties": {}}, "caveats": ["By our own rule, a cell is partly crystallised if its cations' strongest Bragg peak is over half a perfect crystal's. Glassy ones have 0.15 to 0.4 of it, and some lie between.", "The hybrid's gaps of these glasses can miss those of real films by about 2 eV either way. Silica's is 9.9 eV against a measured 8.9 (Afanas'ev and Stesmans, 2000)."], "quench_ps": 13.8, "partly_crystallised": false, "density_g_cm3": 8.033, "optical_permittivity_zz": 4.743, "gap_ev": {"r2scan": 3.414, "hse06": 4.201, "dielectric_dependent_pbe0": 4.63, "dielectric_dependent_pbe0_with_vibrations": 4.414}, "cations": {"Hf": {"anions_around": 5.786, "median_bond_angstrom": 2.113}, "Y": {"anions_around": 6.25, "median_bond_angstrom": 2.329}}, "largest_force_left_ev_angstrom": 0.052, "structure_from_learned_potential": {"lattice_angstrom": [[11.317, 0.0, 0.0], [0.0, 11.317, 0.0], [0.0, 0.0, 11.317]], "sites_fractional": [["Hf", 0.1799, 0.6286, 0.5039], ["O", 0.426, 0.9252, 0.8417], ["O", 0.4107, 0.5649, 0.9298], ["Hf", 0.8552, 0.2079, 0.357], ["Y", 0.0235, 0.0921, 0.8227], ["N", 0.4586, 0.9477, 0.6066], ["N", 0.4881, 0.3954, 0.3965], ["Y", 0.247, 0.2047, 0.6988], ["N", 0.6591, 0.4422, 0.5511], ["O", 0.4493, 0.243, 0.1445], ["O", 0.5941, 0.4295, 0.1777], ["Y", 0.0769, 0.4517, 0.2974], ["O", 0.9733, 0.0179, 0.635], ["N", 0.1558, 0.2127, 0.9525], ["Y", 0.7701, 0.1521, 0.6966], ["Hf", 0.8037, 0.8336, 0.8019], ["Y", 0.5661, 0.655, 0.8673], ["O", 0.5747, 0.492, 0.7651], ["Hf", 0.9019, 0.6524, 0.578], ["Hf", 0.1208, 0.9325, 0.5729], ["O", 0.8451, 0.63, 0.4101], ["Hf", 0.5892, 0.8215, 0.5618], ["Hf", 0.3548, 0.8239, 0.7023], ["O", 0.5713, 0.6656, 0.4529], ["N", 0.2401, 0.7602, 0.8475], ["O", 0.042, 0.8872, 0.2299], ["O", 0.6704, 0.8167, 0.9182], ["Hf", 0.0583, 0.4188, 0.6716], ["N", 0.489, 0.7078, 0.6788], ["O", 0.3076, 0.379, 0.0219], ["O", 0.3678, 0.8939, 0.297], ["O", 0.3651, 0.0103, 0.0345], ["Hf", 0.8521, 0.9528, 0.5173], ["Hf", 0.6859, 0.9834, 0.2607], ["N", 0.2161, 0.1198, 0.196], ["Y", 0.411, 0.4017, 0.8324], ["N", 0.2007, 1.0, 0.7392], ["N", 0.7763, 0.6657, 0.7051], ["Hf", 0.6077, 0.2829, 0.4736], ["Hf", 0.743, 0.474, 0.7009], ["O", 0.2446, 0.3638, 0.3001], ["Hf", 0.98, 0.8548, 0.0582], ["Hf", 0.6222, 0.2558, 0.1864], ["Hf", 0.529, 0.9355, 0.0041], ["Y", 0.8367, 0.3993, 0.9722], ["O", 0.024, 0.2545, 0.3241], ["Hf", 0.5025, 0.5459, 0.58], ["N", 0.7327, 0.3266, 0.3393], ["N", 0.3116, 0.2024, 0.498], ["Y", 0.6802, 0.5181, 0.3475], ["Hf", 0.2412, 0.9288, 0.917], ["Hf", 0.7673, 0.0878, 0.9961], ["Hf", 0.3102, 0.6749, 0.0276], ["N", 0.1422, 0.4431, 0.5116], ["O", 0.0705, 0.6212, 0.6652], ["O", 0.2342, 0.7906, 0.5754], ["O", 0.81, 0.1234, 0.2111], ["N", 0.8221, 0.9266, 0.0718], ["N", 0.0992, 0.6409, 0.3462], ["O", 0.3463, 0.5805, 0.482], ["O", 0.0157, 0.3795, 0.0976], ["O", 0.1548, 0.5818, 0.9943], ["N", 0.984, 0.8107, 0.5138], ["O", 0.2116, 0.4036, 0.7852], ["N", 0.7997, 0.1308, 0.5027], ["O", 0.0788, 0.9899, 0.9853], ["O", 0.0529, 0.2443, 0.6943], ["Hf", 0.9597, 0.7544, 0.3291], ["N", 0.1724, 0.0049, 0.4158], ["O", 0.6072, 0.8583, 0.1577], ["Y", 0.426, 0.0283, 0.4287], ["Y", 0.038, 0.1748, 0.1076], ["O", 0.8382, 0.018, 0.8327], ["O", 0.9111, 0.1898, 0.9638], ["O", 0.3631, 0.6216, 0.1891], ["O", 0.5878, 0.1817, 0.6373], ["O", 0.2153, 0.8287, 0.0794], ["O", 0.7124, 0.267, 0.035], ["O", 0.7334, 0.5837, 0.9788], ["O", 0.6584, 0.6554, 0.2183], ["O", 0.821, 0.8985, 0.3467], ["O", 0.3948, 0.407, 0.6377], ["Hf", 0.3228, 0.3836, 0.4722], ["Hf", 0.4962, 0.0752, 0.7532], ["O", 0.7868, 0.3276, 0.7901], ["N", 0.7326, 0.9043, 0.6383], ["O", 0.9046, 0.7084, 0.1541], ["N", 0.9583, 0.7754, 0.8872], ["Hf", 0.214, 0.9414, 0.2304], ["O", 0.583, 0.1304, 0.3398], ["Hf", 0.0845, 0.6589, 0.8459], ["Hf", 0.74, 0.7274, 0.0864], ["Y", 0.406, 0.4306, 0.1945], ["Hf", 0.1841, 0.1773, 0.3648], ["N", 0.3945, 0.1956, 0.8404], ["O", 0.6139, 0.0692, 0.1064], ["O", 0.6213, 0.0577, 0.8768], ["O", 0.9006, 0.4708, 0.6052], ["Hf", 0.139, 0.3956, 0.9568], ["O", 0.9993, 0.4763, 0.8526], ["O", 0.462, 0.771, 0.0145], ["Y", 0.4929, 0.7441, 0.2777], ["Hf", 0.3243, 0.19, 0.0259], ["O", 0.5837, 0.8993, 0.3958]]}, "structure_after_r2scan": {"lattice_angstrom": [[11.812, 0.259, -0.106], [0.259, 11.215, -0.264], [-0.106, -0.264, 11.012]], "sites_fractional": [["Hf", 0.1848, 0.6194, 0.5036], ["O", 0.4398, 0.9269, 0.8362], ["O", 0.4073, 0.5754, 0.9151], ["Hf", 0.8551, 0.2059, 0.3529], ["Y", 0.0163, 0.0957, 0.8249], ["N", 0.4524, 0.9515, 0.6001], ["N", 0.4815, 0.3703, 0.4031], ["Y", 0.2412, 0.1886, 0.7111], ["N", 0.6597, 0.45, 0.5459], ["O", 0.453, 0.2501, 0.1417], ["O", 0.5806, 0.4424, 0.1859], ["Y", 0.0787, 0.4453, 0.2983], ["O", 0.9556, 0.0173, 0.6435], ["N", 0.1724, 0.2078, 0.9538], ["Y", 0.7633, 0.1511, 0.6993], ["Hf", 0.7988, 0.8407, 0.8099], ["Y", 0.5551, 0.6619, 0.8619], ["O", 0.5771, 0.4929, 0.7625], ["Hf", 0.9051, 0.6446, 0.5789], ["Hf", 0.1004, 0.9202, 0.589], ["O", 0.8565, 0.6141, 0.4018], ["Hf", 0.5842, 0.8233, 0.5586], ["Hf", 0.3525, 0.8335, 0.6996], ["O", 0.564, 0.6645, 0.4398], ["N", 0.2431, 0.7703, 0.8518], ["O", 0.0365, 0.8728, 0.2309], ["O", 0.6617, 0.8135, 0.9132], ["Hf", 0.0596, 0.4124, 0.6711], ["N", 0.484, 0.7116, 0.6698], ["O", 0.314, 0.3891, 0.0178], ["O", 0.363, 0.8902, 0.3185], ["O", 0.3716, 0.0215, 0.0321], ["Hf", 0.8407, 0.9477, 0.519], ["Hf", 0.685, 0.9884, 0.2651], ["N", 0.2061, 0.0966, 0.2327], ["Y", 0.415, 0.4056, 0.8235], ["N", 0.1881, 0.9969, 0.7497], ["N", 0.7768, 0.6711, 0.6986], ["Hf", 0.6171, 0.2819, 0.4728], ["Hf", 0.742, 0.4841, 0.703], ["O", 0.2449, 0.3632, 0.2958], ["Hf", 0.9763, 0.8494, 0.0529], ["Hf", 0.6185, 0.2679, 0.1832], ["Hf", 0.5323, 0.9415, 0.0012], ["Y", 0.8487, 0.3939, 0.9724], ["O", 0.0161, 0.2551, 0.324], ["Hf", 0.4985, 0.5445, 0.5664], ["N", 0.7317, 0.3246, 0.3315], ["N", 0.3009, 0.1914, 0.5087], ["Y", 0.6907, 0.5253, 0.3458], ["Hf", 0.2336, 0.9406, 0.9345], ["Hf", 0.7735, 0.0917, 0.0033], ["Hf", 0.3141, 0.6831, 0.0265], ["N", 0.1441, 0.4346, 0.5099], ["O", 0.0723, 0.6165, 0.6624], ["O", 0.2254, 0.7855, 0.5809], ["O", 0.814, 0.1066, 0.2091], ["N", 0.82, 0.9122, 0.0445], ["N", 0.0998, 0.6387, 0.3476], ["O", 0.342, 0.5695, 0.4641], ["O", 0.0318, 0.3834, 0.0979], ["O", 0.1649, 0.5898, 0.9944], ["N", 0.9683, 0.8051, 0.5195], ["O", 0.2132, 0.394, 0.7816], ["N", 0.7926, 0.1303, 0.4949], ["O", 0.0711, 0.9914, 0.9944], ["O", 0.0559, 0.2377, 0.69], ["Hf", 0.9577, 0.747, 0.3262], ["N", 0.1365, 0.9979, 0.4383], ["O", 0.6136, 0.8654, 0.1537], ["Y", 0.432, 0.0431, 0.4207], ["Y", 0.0611, 0.1769, 0.1112], ["O", 0.8387, 0.0271, 0.836], ["O", 0.9167, 0.1929, 0.9814], ["O", 0.3696, 0.6293, 0.188], ["O", 0.5872, 0.1842, 0.6324], ["O", 0.2243, 0.84, 0.0906], ["O", 0.7179, 0.2756, 0.0391], ["O", 0.7431, 0.5785, 0.9635], ["O", 0.6714, 0.6601, 0.2125], ["O", 0.816, 0.8891, 0.3422], ["O", 0.3912, 0.4265, 0.6355], ["Hf", 0.3202, 0.3684, 0.473], ["Hf", 0.5075, 0.0727, 0.7455], ["O", 0.7933, 0.3315, 0.7876], ["N", 0.7212, 0.9122, 0.6411], ["O", 0.9053, 0.7031, 0.1432], ["N", 0.9644, 0.7771, 0.8713], ["Hf", 0.2023, 0.9227, 0.2635], ["O", 0.5845, 0.1338, 0.3354], ["Hf", 0.0967, 0.6648, 0.8415], ["Hf", 0.7451, 0.7255, 0.0779], ["Y", 0.399, 0.4368, 0.209], ["Hf", 0.1603, 0.165, 0.3959], ["N", 0.4021, 0.1967, 0.8334], ["O", 0.6216, 0.0749, 0.1032], ["O", 0.6292, 0.0614, 0.8725], ["O", 0.9012, 0.4646, 0.6114], ["Hf", 0.1486, 0.4021, 0.9583], ["O", 0.0118, 0.4757, 0.8541], ["O", 0.4609, 0.7795, 0.0256], ["Y", 0.5, 0.7521, 0.2591], ["Hf", 0.3425, 0.2002, 0.0094], ["O", 0.5868, 0.9046, 0.3947]]}, "run_times": ["r²SCAN and HSE06 on the channel in our DFT code, 2 runs (3 to 12 atoms): 24 to 45 s each on 16 vCPUs (AMD EPYC, Intel Xeon).", "melt, quench and vibrations of the glass with PET-MAD, 6 runs (104 atoms): 1,529 to 2,790 s each on 4 vCPUs (AMD EPYC).", "r²SCAN relaxation of the glass in our DFT code, 6 runs (104 atoms): 143 to 904 s each on 16 vCPUs (AMD EPYC, Intel Xeon).", "levels of the glass in our DFT code, once with HSE06 and twice with dielectric-dependent PBE0, 6 runs (104 atoms): 432 to 828 s each on 16 vCPUs (AMD EPYC, Intel Xeon).", "melt and quench of the film with PET-MAD, 16 runs (134 atoms): 1,832 to 3,941 s each on 4 vCPUs (AMD EPYC).", "relaxation of the sheet on the film with PET-MAD and D3, 16 runs (170 atoms): 437 to 946 s each on 4 vCPUs (AMD EPYC).", "r²SCAN+rVV10 relaxation of the stack in our DFT code, 16 runs (170 atoms): 100 to 447 s each on 16 vCPUs (AMD EPYC, Intel Xeon)."]}